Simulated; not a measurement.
{"formula": "Rh2UO6", "space_group": "P4_2/mnm", "property": "electric field gradients and quadrupole couplings", "method": {"name": "r²SCAN", "program": "dft", "known_error": "In our tests on 74 crystals, 83 quadrupole couplings of various elements lay typically 10% from the measured ones, and within 25% four times in five, though small ones can be far off."}, "notes": ["The gradients are for atoms at rest. Vzz is the tensor's principal value of largest size. A coupling is the size of eQVzz/h, for the isotope's tabulated quadrupole moment Q (Stone, IAEA, INDC(NDS)-0833, 2021). A site's number counts its element's sites in the structure's order.", "Spin–orbit coupling is left out, which can move the gradients at and beside U. In our tests it moved some heavy elements' by next to nothing, and Bi's in Bi₂Se₃ by over half.", "The remaining notes are on the crystal's structure and ground state.", "Where empty 5f levels set the gap, that in r²SCAN can be far narrower than a hybrid functional's, and we haven't tested it against measurement.", "With spin–orbit coupling a gap in r²SCAN is usually too narrow, so it needn't be nearer the real one than the gap without."], "structure": {"cell": {"a": 4.765, "c": 9.367}, "sites": [["Rh", "4e", 0, 0, 0.3304], ["U", "2a", 0, 0, 0], ["O", "4f", 0.3131, 0.3131, 0], ["O", "8j", 0.2985, 0.2985, 0.3322]], "relaxed_in": "r²SCAN", "starting_structure": "a calculated one from the Materials Project"}, "values": {"sites": {"Rh": {"Vzz_1e21_V_per_m2": 5.11, "asymmetry": 0.45}, "U": {"Vzz_1e21_V_per_m2": null}, "O1": {"Vzz_1e21_V_per_m2": -8.88, "asymmetry": 0.36, "Vzz_axis": "at right angles to c", "isotope": "17O", "quadrupole_coupling_size_MHz": 5.49, "highest_NQR_line_MHz": 1.61}, "O2": {"Vzz_1e21_V_per_m2": -9.23, "asymmetry": 0.78, "Vzz_axis": "at right angles to c", "isotope": "17O", "quadrupole_coupling_size_MHz": 5.72, "highest_NQR_line_MHz": 1.57}}}, "ground_state": {"method": "r²SCAN", "program": "dft", "energy_above_hull_meV_per_atom": 0, "magnetic_order": "none"}, "notes_on_the_results": {"notes": ["In 10²¹ V/m², Vzz comes out as +26.0 (asymmetry 0.74) at U. That isn't given as a value, since the f shell may be partly filled, and this calculation can't be relied on for which of its orbitals are filled.", "By Löwdin's projections, O1's p orbital along the axis of Vzz holds 1.74 electrons, and the two across it 1.53 each on average; O2's p orbital along the axis of Vzz holds 1.73 electrons, and the two across it 1.52 each on average. These counts move charge from anions to cations, so they compare only between sites with like neighbours, and to about 0.03 electron. In our tests such counts followed large changes of a gradient, but not always those of about 10%."]}, "run_times": {"this_property": ["r²SCAN single point with electric field gradients (18 atoms, 192 k-points): 21 s on 4 vCPUs (AMD EPYC).", "r²SCAN single point (18 atoms, 192 k-points): 22 s on 4 vCPUs (AMD EPYC).", "Together these used 2.9 vCPU-minutes."]}}